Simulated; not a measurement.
{"formula": "MnPdAu2", "space_group": "P4/mmm", "property": "plasma frequency and Fermi velocity", "method": {"name": "r²SCAN", "program": "The DFT code and BoltzTraP2 26.3.1", "known_error": "In our tests on 28 metals, its plasma frequencies missed the measured ones by 13% in the median and were mostly too high, most of all in the magnets Fe and FeSn, at 1.7 and 2.6 times the measured."}, "notes": ["BoltzTraP2 interpolated the bands from 288 irreducible k-points. The sums over the Fermi surface are at 300 K, without spin–orbit coupling. The plasma frequency is Drude's, unscreened. All electrons are taken to have one mean free path λ, which isn't calculated. Correlations that make electrons heavier are left out.", "These are the figures of the magnetic order that is given, and can change much with that order.", "The remaining notes are on the crystal's structure and ground state.", "r²SCAN can give a metal moments that are too large, or that the real one lacks, and can choose the wrong order."], "values": {"plasma_frequency_eV": 5.98, "rms_fermi_velocity_1e5_m_per_s": 8.82, "resistivity_times_mean_free_path_1e-16_ohm_m2": 13.0, "lowest_plasma_frequency_eV": 5.83, "highest_plasma_frequency_eV": 6.27, "resistivity_times_mean_free_path_along_best_axis_1e-16_ohm_m2": 12.7, "resistivity_times_mean_free_path_along_worst_axis_1e-16_ohm_m2": 13.2, "spin_polarisation_of_current_percent": 47}, "structure": {"cell": {"a": 3.409, "c": 5.63}, "sites": [["Mn", "1a", 0, 0, 0], ["Pd", "1b", 0, 0, 0.5], ["Au", "2h", 0.5, 0.5, 0.2463]], "relaxed_in": "r²SCAN", "starting_structure": "a calculated one from the Alexandria database"}, "ground_state": {"method": "r²SCAN", "program": "dft", "energy_above_hull_meV_per_atom": 51, "magnetic_order": "ferromagnetic"}, "notes_on_the_results": {"notes": ["The plasma frequency is 5.83 eV in the ab plane and 6.27 along c, with a root mean square of 5.98.", "The resistivity times λ is 13.2 × 10⁻¹⁶ Ω m² in the ab plane and 12.7 along c, with a harmonic mean of 13.0.", "The mean plasma frequency is 5.13 eV for the majority spin and 3.07 eV for the minority spin, which add in squares. In these sums the two spins have 0.15 and 0.14 states per eV and atom, with root-mean-square velocities of 10.5 and 6.54 × 10⁵ m/s. With one relaxation time, the current's spin polarisation is 47%, in favour of the majority spin.", "The remaining notes are on the crystal's structure and ground state.", "The crystal lies 51 meV per atom above another structure of this formula, one from OQMD in space group I-4m2."]}, "run_times": {"this_property": ["r²SCAN single point with band energies, 3 runs (4 atoms, 3,136 k-points, spin-polarised): from 17 s (bands at 126 k-points) to 27 s (bands at 320 k-points) on 16 vCPUs (Intel Xeon), summing to 65 s.", "BoltzTraP2, band interpolation and Boltzmann transport, 2 runs (4 atoms, 7 bands): 12 s (126 irreducible k-points) and 12 s (288 irreducible k-points) on 4 vCPUs (AMD EPYC).", "Together these used 19 vCPU-minutes."]}}